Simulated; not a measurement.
{"formula": "Nb6VMo", "space_group": "I4/mmm", "property": "magnetic ground state among collinear orders", "method": {"name": "r²SCAN", "program": "dft", "known_error": "On metals of V to Ni other than oxides and halides in our tests, it told rightly whether a magnet has a net moment or is an antiferromagnet in 82 of 96, made strong magnets' net moments 14% too large on average, and gave moments to 13 of 22 that have no magnetic order. Its competing phases and elements may have used any of our builds. Put on one zero, their energies agreed within 0.13 meV per atom in nine of ten, but about one magnetic run in fifty ended in another state."}, "notes": ["The moments are spins alone, and a site's is that within a sphere whose radius is about 0.4 of its atom's shortest bond.", "Moments that are too large can reverse the polarisation's sign, as they do in iron.", "In our tests r²SCAN made most magnetic metals' net moments too large, a few by over half. A weak moment can be several times too large, and even a large one may not be real."], "caution": "Some of these results are doubtful; see the notes after them.", "structure": {"cell": {"a": 4.595, "c": 13.053}, "sites": [["Nb", "4e", 0, 0, 0.248], ["Nb", "8g", 0, 0.5, 0.1211], ["V", "2a", 0, 0, 0], ["Mo", "2b", 0, 0, 0.5]], "relaxed_in": "r²SCAN", "starting_structure": "a calculated one from the Alexandria database"}, "values": {"magnetic_order": "ferromagnetic", "kind_of_order_is_decided_in_this_method": false, "net_moment_μB_per_formula_unit": 1.72, "magnetisation_T": 0.15, "site_moments_μB": {"V": 1.41}, "spin_polarisation_at_fermi_level_percent": -23, "list_of_orders": [{"order": "spins opposed in half of the V–V pairs at 4.60 Å and half at 7.28 Å", "energy_meV_per_magnetic_atom": -8.3}, {"order": "parallel spins", "energy_meV_per_magnetic_atom": 0}, {"order": "spins opposed in none of the V–V pairs at 4.60 Å and all at 7.28 Å", "energy_meV_per_magnetic_atom": 21}, {"order": "spins opposed in all of the V–V pairs at 4.60 Å and half at 7.28 Å", "energy_meV_per_magnetic_atom": 54}]}, "ground_state": {"method": "r²SCAN", "program": "dft", "energy_above_hull_meV_per_atom": 28}, "notes_on_the_results": {"notes": ["By their coarse meshes of k-points, the list's energies can be several meV off.", "The polarisation is averaged over about 0.1 eV, and is negative since it favours the minority spin.", "The magnetic order is undecided, since the lowest states are too close to rank with confidence. One of them has opposed spins and no net moment, and the values are for another.", "This is the lowest state found from five collinear starts. The list's distances and energies, per V, are from rougher runs with fewer k-points, on the structure relaxed from parallel spins. With the two compared states relaxed and with the full k-points, the best other state lies 0.4 meV per V higher. The list leaves out the state without moments, which lies at +83."]}}